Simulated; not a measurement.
{"formula": "VPd5Pt2", "space_group": "Pbam", "property": "relaxed structure and formation energy", "method": {"name": "r²SCAN", "program": "dft", "known_error": "On magnetic metals in our tests, it missed measured formation enthalpies by 0.08 eV per atom and volumes by 2% on average. Its competing phases and elements may have used any of our builds. Put on one zero, their energies agreed within 0.13 meV per atom in nine of ten, but about one magnetic run in fifty ended in another state."}, "notes": ["A learned potential took the relaxation's first steps, and DFT finished it. No distortion of lower symmetry was looked for, except any that an order of spins or orbitals brings, so the crystal may be unstable against one.", "The values with spin–orbit coupling rest on a further run, with no atom moved and the spins started along c. All the others leave it out.", "The hull is built from a list of measured and predicted phases of these elements, in the same method. Most of those were relaxed by a learned potential and then loosely by DFT, which in a few left the potential's cell as it was.", "In our tests the cohesive energies of 22 transition metals missed by 0.4 eV per atom on average, and a compound carries its elements' errors in proportion.", "The states at the Fermi level are averaged over about 0.1 eV.", "A label such as Pd1 counts that element's sites, in the structure's order.", "The formation energy is relative to bcc V, fcc Pd (ferromagnetic in r²SCAN, unlike the real metal; the moments lower that metal by about 10 meV per Pd atom) and fcc Pt.", "Our list of phases has no other structure of this formula, so none was compared.", "r²SCAN can give a metal moments that are too large, or that the real one lacks, and can choose the wrong order."], "structure": {"cell": {"a": 5.519, "b": 11.008, "c": 3.882}, "sites": [["V", "2a", 0, 0, 0], ["Pd", "2c", 0, 0.5, 0], ["Pd", "4g", 0.0008, 0.2447, 0], ["Pd", "4h", 0.25, 0.1245, 0.5], ["Pt", "4h", 0.2412, 0.8809, 0.5]], "relaxed_in": "r²SCAN", "before_relaxation": {"source": "a calculated one from the Alexandria database", "space_group": "Pbam", "cell": {"a": 5.595, "b": 11.123, "c": 3.876}, "sites": [["V", "2a", 0, 0, 0], ["Pd", "2c", 0, 0.5, 0], ["Pd", "4g", 0.0015, 0.2443, 0], ["Pd", "4h", 0.2497, 0.1242, 0.5], ["Pt", "4h", 0.2398, 0.8815, 0.5]]}}, "values": {"formation_energy_eV_per_atom": -0.241, "energy_above_hull_meV_per_atom": 6, "cohesive_energy_eV_per_atom": 4.81, "band_gap_eV": 0.0, "states_at_fermi_level_per_eV_per_atom": 0.96, "unenhanced_sommerfeld_coefficient_mJ_per_K2_per_mol_of_atoms": 2.26, "density_g_per_cm3": 13.71, "volume_Å3_per_atom": 14.74, "magnetic_order": "ferromagnetic", "kind_of_order_is_decided_in_this_method": true, "net_moment_μB_per_formula_unit": 0.7, "formation_energy_with_spin_orbit_eV_per_atom": -0.238, "band_gap_with_spin_orbit_eV": 0.0, "states_at_fermi_level_with_spin_orbit_per_eV_per_atom": 0.96, "dimensions_of_bonding": 3, "is_polar": false, "nearest_neighbours_Å": {"Pd–Pt": 2.68, "V–Pd": 2.69}, "neighbours": {"V": "8 Pd (2 at 2.69, 4 at 2.75 and 2 at 2.76 Å) and 4 Pt at 2.69 Å [cuboctahedron]", "Pd1": "4 Pt at 2.74 Å, 6 Pd (4 at 2.75 and 2 at 2.81 Å) and 2 V at 2.76 Å [cuboctahedron]", "Pd2": "1 V at 2.69 Å, 7 Pd at 2.72 to 2.81 Å and 4 Pt (2 at 2.73 and 2 at 2.84 Å) [cuboctahedron]", "Pd3": "4 Pt at 2.68 to 2.82 Å, 6 Pd (2 at 2.72, 2 at 2.75 and 2 at 2.78 Å) and 2 V at 2.75 Å [cuboctahedron]", "Pt": "10 Pd at 2.68 to 2.84 Å and 2 V at 2.69 Å [cuboctahedron]"}, "shortest_distances_of_other_pairs_Å": {"Pt–Pt": 3.74, "V–V": 3.88}, "lowest_mixture_of_other_formulas": [{"formula": "VPd4Pt3", "space_group": "Immm", "share_of_atoms": 0.625, "formation_energy_eV_per_atom": -0.276, "structure_is_from": "Alexandria"}, {"formula": "VPd8", "space_group": "I4/mmm", "share_of_atoms": 0.352, "formation_energy_eV_per_atom": -0.173, "structure_is_by_analogy": true}, {"formula": "VPt2", "space_group": "Immm", "share_of_atoms": 0.023, "formation_energy_eV_per_atom": -0.615, "structure_is_from": "the Materials Project"}], "energy_above_that_mixture_meV_per_atom": 6}, "run_times": {"relaxation_and_ground_state": ["The learned potential PET-OMat, first guess at the structure, which DFT may not use (16 atoms): 12 s on 4 vCPUs (AMD EPYC).", "r²SCAN single point, 2 runs (16 atoms): 24 s (140 k-points, light settings) and 32 s (40 k-points, spin-polarised) on 4 vCPUs (Intel Xeon).", "r²SCAN single point, 15 runs (spin-polarised): from 11 s (16 atoms, 192 k-points, light settings) to 1.7 min (32 atoms, 224 k-points) on 16 vCPUs, summing to 10 min.", "r²SCAN relaxation (16 atoms, 180 k-points, spin-polarised, 5 steps): 28 s on 16 vCPUs (AMD EPYC).", "r²SCAN single point with band energies (16 atoms, 448 k-points, bands at 183 k-points, spin-polarised): 47 s on 16 vCPUs (AMD EPYC).", "r²SCAN single point with density of states (16 atoms, 108 k-points, 864-point k-mesh for the density of states, spin-polarised): 25 s on 16 vCPUs (AMD EPYC).", "r²SCAN+SOC single point with density of states (16 atoms, 108 k-points, 864-point k-mesh for the density of states): 91 s on 16 vCPUs (AMD EPYC).", "Together these used 3.6 vCPU-hours."]}}